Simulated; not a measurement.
{"formula": "SrSc2(SeO3)4", "space_group": "P-1", "property": "point defect", "of": {"defect": "O vacancy", "site": ["O", "2i", 0.1489, 0.6528, 0.8983]}, "method": {"name": "r²SCAN supercell at one k-point, searched from several starting structures in PBEsol, corrected for its size, and set against HSE06's band edges", "program": "VASP 6.6.1, with our DFT code for the band edges and the permittivity, and pydefect 0.10.1 for the correction", "known_error": "Seven anion vacancies' levels were 0.6 eV from measured ones on average; formation energies were 0.5 eV off for Schottky and Frenkel pairs, nearly all in halides, and a like calculation of neutral oxygen vacancies was 0.8 eV off."}, "notes": ["The remaining notes are on the crystal's structure and ground state.", "The gap in r²SCAN is typically 20 to 30% too narrow, by our tests."], "caution": "Some of these results are doubtful; see the notes after them.", "values": {"host_band_gap_eV": 5.63, "stable_charges": [2, 1, 0], "further_charges_may_be_stable": true, "transition_levels": [{"charges": "+2/+1", "above_valence_band_eV": 1.97, "below_conduction_band_eV": 3.66}, {"charges": "+1/0", "above_valence_band_eV": 2.49, "below_conduction_band_eV": 3.14}], "formation_energy_with_fermi_level_at_valence_band_top_eV": {"+2": -2.52, "+1": -0.56, "0": 1.93}, "formation_energy_with_fermi_level_in_mid_gap_eV": 1.93, "growth_for_these_energies": {"favours_the_defect": "most", "chemical_potentials_from_elements_at_0_K_eV": {"O": -1.28}, "in_equilibrium_with": ["elemental Se", "solid Sc₂(SeO₃)₃ from the Materials Project", "solid Sc₂O₂(SeO₃) from OQMD"]}, "opposite_growth": {"chemical_potentials_from_elements_at_0_K_eV": {"O": -1.1}, "in_equilibrium_with": ["O₂ gas at 1000 K and 1 bar"], "adds_to_formation_energy_eV": 0.18}, "unpaired_electrons": {"+2": 0, "+1": 1, "0": 0}, "capture_of_a_carrier": {"charge_before": 1, "captures": "electron", "zero_phonon_line_eV": 3.14, "relaxation_energy_eV": 0.97, "mean_phonon_energy_meV": 77, "huang_rhys_factor": 12.7, "classical_barrier_to_nonradiative_capture_eV": 1.2, "emission_peak_if_radiative_eV": 2.17, "emission_width_at_300_K_eV": 0.68}}, "structure": {"cell": {"a": 5.323, "b": 7.026, "c": 7.769, "alpha": 85.86, "beta": 89.14, "gamma": 84.6}, "sites": [["Sr", "1a", 0, 0, 0], ["Sc", "1b", 0, 0, 0.5], ["Sc", "1e", 0.5, 0.5, 0], ["Se", "2i", 0.0111, 0.5472, 0.7337], ["Se", "2i", 0.478, 0.1924, 0.6921], ["O", "2i", 0.023, 0.7098, 0.5642], ["O", "2i", 0.1489, 0.6528, 0.8983], ["O", "2i", 0.2365, 0.9385, 0.2835], ["O", "2i", 0.2837, 0.0168, 0.6795], ["O", "2i", 0.3016, 0.4285, 0.2198], ["O", "2i", 0.4161, 0.2388, 0.9029]], "relaxed_in": "r²SCAN", "starting_structure": "a guess, made by putting other elements into another crystal's structure, and relaxing or resizing it with learned potentials"}, "ground_state": {"method": "r²SCAN", "program": "our DFT code", "energy_above_hull_meV_per_atom": 2, "magnetic_order": "none"}, "notes_on_the_results": {"notes": ["Charges from +2 to −2 were calculated, in a supercell of 76 atoms whose images lie 10.6 Å apart. There, at one mean-value k-point, away from Γ, VASP relaxed twelve defect structures with PBEsol, and then, with r²SCAN, the best at each charge that the defect held. A relaxation stops, often at its first step in the second functional, once it is predicted to gain under 4 meV more in the first or 8 meV in the second, and that gain is counted. One that runs out of steps may have up to 50 meV left. The size correction (after Kumagai and Oba) uses a static permittivity of 9 to 46 by axis. Of three sites it is on the one that is lowest at a charge of +2, by 0.16 and 0.37 eV in PBEsol. Its other charges were started only there, and on another site its levels may differ. Of the six sites that O has, only three were calculated.", "Aligned by the mean electrostatic potential, HSE06's valence-band top lies 0.58 eV below r²SCAN's, and its conduction-band bottom 0.51 eV above r²SCAN's, whose gap is 4.54 eV with the supercell's settings. Unless it is said below, a deep level stays put while those edges move, so its depth changes by that edge's shift.", "At a charge of +2, its nearest Se (at first 1.73 Å away) moves about 0.8 Å outwards. At a charge of +1, with one unpaired electron and 93% of the atoms' spin on one Se and two O, its nearest Se (at first 1.73 Å away) moves about 0.05 Å inwards. At a charge of 0, its nearest Se (at first 1.73 Å away) moves about 0.2 Å inwards. At a charge of −2, one O atom nearby moves 1.2 Å away from the site, and then has 1 Se at 1.88 Å and 1 Sc at 1.95 Å.", "These energies put the crystal 2 meV per atom above its competing phases of other formulas, which is within the functional's error, so it is taken as level with them, which narrows the chemical potentials' range or fixes them.", "At a charge of +1 the defect can capture an electron from the conduction-band bottom, which frees 3.14 eV. The atoms then move, by 2.9 amu^½ Å in mass-weighted distance, and give 0.97 eV to phonons, so the emission peaks at 2.17 eV. Of that relaxation, 0.43 eV is the correction for the cell's size, mostly for the ions' polarisation beyond it. The motion and its forces are only those within the cell. By the forces that set off that motion, the phonons' mean energy is 77 meV, and so the Huang–Rhys factor is 13. That makes the band 0.64 eV wide at half its height in the cold, and 0.68 eV at 300 K. The two states' parabolas cross 1.2 eV up, which is the classical barrier to capture without light. Any error in HSE06's gap passes into these energies. Stiff modes rule the phonons' mean energy, so the Huang–Rhys factor is a lower bound. The electron is taken from its band's edge, though by this method it first traps itself in this crystal, by 1.65 eV, which would lower the zero-phonon line by as much. In our tests in GaN, this method's emission peaks were 0.15 to 0.9 eV too low.", "At a charge of −2, but for the move of the conduction-band bottom to HSE06's, electrons are bound hardly more deeply than in the perfect crystal, if at all, and may lie on the host. So that charge isn't counted. Whether a charge more negative than 0 is stable isn't known, since that turns on an energy that this method can't give.", "These numbers aren't settled, and are only for information. With the Fermi level at the valence-band top, the formation energy came out at 6.28 eV at a charge of −1 and 9.23 eV at −2. Counted from the valence-band top, the runs put the level (0/−2) at 3.65 eV.", "O₂ is taken as no richer than at 1000 K and 1 bar, and all else is at 0 K. With the Fermi level less than 1.26 eV above the valence-band top its energy is below zero, so it would form until it had pushed the Fermi level back.", "Only the nearest neighbours are listed, so longer bonds may be left out. HSE06 often makes so wide a gap too narrow, by a few tenths of an eV or, in the widest, by over 2 eV, so levels may lie further from one edge or both than is given, and one just inside the true gap may be missed. The edges' error also passes into the formation energies of charged states, and of those with a shallow or localised carrier."]}, "run_times": {"this_property": ["Our DFT code, r²SCAN single point (19 atoms, 36 k-points): 10 s on 4 vCPUs (Intel Xeon).", "Our DFT code, HSE06 single point with band energies (19 atoms, 24 k-points, bands at 4 k-points): 1.9 min on 16 vCPUs (AMD EPYC).", "Our DFT code, r²SCAN single point with band energies (19 atoms, 64 k-points, bands at 4 k-points): 9 s on 16 vCPUs (AMD EPYC).", "Our DFT code, r²SCAN DFPT Γ-point phonons, permittivity and Born charges with their ground state (19 atoms, 36 k-points, further k-points of its own for the field's response): 46 s on 16 vCPUs (AMD EPYC).", "pydefect, finite-size charge corrections, 15 runs: 2 to 4 s each on 4 vCPUs, summing to 35 s.", "Its runs, timed or not, include those on the perfect crystal, and any on an element, but not those behind its hull of competing phases."]}}